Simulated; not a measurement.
{"formula": "TlCdCo2Br8", "space_group": "P-1", "property": "band gap", "method": {"name": "HSE06, without phonons or spin–orbit coupling", "program": "dft", "known_error": "In our tests on 44 magnetic insulators of 3d metals, HSE06 missed the measured gap, mostly an edge of absorption, by 0.7 eV on average, and was usually too wide."}, "notes": ["Whether the gap is direct is judged in the zone of the magnetic cell, which is twice as large as the crystal's primitive cell and folds its bands.", "Spin–orbit coupling, which is left out, may narrow or close this gap.", "In our tests on 202 insulators with thallium, it took 0.15 eV off the gap in the median, and up to 1.0.", "HSE06 can hold up moments and open a false gap in a compound that is really a metal, as many with one d electron or a mixed valence are.", "HSE06 with spin–orbit coupling isn't set up here for magnets.", "The remaining notes are on the crystal's structure and ground state.", "r²SCAN+U+rVV10 can choose the wrong magnetic order, or give one to a crystal that really has none.", "With a U, an order of the d orbitals can distort a crystal far more than it really does."], "caution": "The crystal's structure or ground state is in some doubt; see the notes after the results.", "values": {"band_gap_eV": 0.46, "gap_type": "indirect, but nearly direct", "least_direct_gap_eV": 0.47, "band_gap_with_spin_orbit_eV": null, "sizes_of_the_largest_moments_within_atomic_spheres_μB": {"Co": 2.64, "Br": 0.29}}, "structure": {"cell": {"a": 6.629, "b": 6.649, "c": 9.787, "alpha": 92.52, "beta": 105.5, "gamma": 119.82}, "sites": [["Tl", "1a", 0, 0, 0], ["Cd", "1g", 0, 0.5, 0.5], ["Co", "2i", 0.4787, 0.236, 0.7459], ["Br", "2i", 0.0939, 0.2148, 0.6782], ["Br", "2i", 0.2084, 0.4204, 0.3077], ["Br", "2i", 0.392, 0.7192, 0.9961], ["Br", "2i", 0.4518, 0.8784, 0.6578]], "relaxed_in": "r²SCAN+U+rVV10 (U = 2.3 eV on Co)", "starting_structure": "a calculated one from the Alexandria database"}, "ground_state": {"method": "r²SCAN+U+rVV10", "program": "dft", "energy_above_hull_meV_per_atom": 121, "band_gap_eV": 0.0, "band_gap_with_spin_orbit_eV": 0.0, "magnetic_order": "antiferromagnetic", "kind_of_order_is_decided_in_this_method": false}, "notes_on_the_results": {"notes": ["The remaining notes are on the crystal's structure and ground state.", "The crystal's relaxation began in space group R-3 with 12 atoms in the primitive cell, and didn't keep that symmetry.", "The magnetic order is undecided, since the lowest states are too close to rank with confidence.", "The ground state's Fermi level lies about 0.2 eV below a gap of about 2.4 eV, with 2 holes between them for every 24 atoms.", "The crystal comes out as a metal with its U, which suits insulators: a U favours moments, and an order of charges or orbitals that would open a gap can be missed."]}, "run_times": {"this_property": ["HSE06 single point with band energies, 3 runs (24 atoms, 16 k-points, bands at 7 k-points, spin-polarised): 58 to 64 s each on 32 vCPUs (AMD EPYC), summing to 3.0 min.", "PBEsol+U single point, 2 runs (24 atoms, 6 k-points, spin-polarised): 9 to 12 s each on 4 vCPUs (AMD EPYC).", "PBEsol+U search for the lowest filling of the orbitals (24 atoms, 6 k-points, spin-polarised, light settings): 4.5 min on 4 vCPUs (AMD EPYC).", "Together these used 2.0 vCPU-hours."]}}